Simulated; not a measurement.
{"formula": "Ba3Au", "space_group": "Pnma", "property": "Bader charges", "method": {"name": "r²SCAN, with Bader's analysis of the density", "program": "our DFT code", "known_error": "In our tests on over 100 crystals, our DFT code's and VASP's mean charges of an element differed by 0.01 e in the median, and by about 0.3 e at most, in perchlorates, where our DFT code's match a calculation with all the electrons."}, "notes": ["A Bader charge is not an oxidation state: in a salt it's usually smaller, and in an alloy it also counts how the atoms share the space.", "Our own script averages the atoms' charges, and gives any maximum of the density on a bond between two like atoms of a non-metal or metalloid to those atoms.", "Electrons between the atoms, as in an electride, count as an atom's unless the density has a maximum there.", "The values leave out spin–orbit coupling.", "The remaining notes are on the crystal's structure and ground state.", "r²SCAN can give a metal moments that are too large, or that the real one lacks, and can choose the wrong order."], "values": {"mean_charges_e": {"Ba": 0.62, "Au": -1.87}, "mean_basin_volumes_Å3": {"Ba": 47.4, "Au": 51.5}}, "structure": {"cell": {"a": 8.429, "b": 11.959, "c": 7.693}, "sites": [["Ba", "4c", 0.0352, 0.25, 0.1626], ["Ba", "8d", 0.1573, 0.0746, 0.6881], ["Au", "4c", 0.3712, 0.25, 0.9369]], "relaxed_in": "r²SCAN", "starting_structure": "a calculated one from the Alexandria database"}, "ground_state": {"method": "r²SCAN", "program": "our DFT code", "energy_above_hull_meV_per_atom": 8, "magnetic_order": "ferromagnetic", "kind_of_order_is_decided_in_this_method": false}, "notes_on_the_results": {"notes": ["The remaining notes are on the crystal's structure and ground state.", "The crystal lies 8 meV per atom above another structure of this formula, one from our own calculations in space group P6_322."]}, "run_times": {"this_property": ["Our DFT code, r²SCAN single point with Bader charges (16 atoms, 120 k-points, spin-polarised): 7.0 min on 16 vCPUs (AMD EPYC)."]}}